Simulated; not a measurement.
{"formula": "Rh2Pd", "space_group": "P-3m1", "property": "Bader charges", "method": {"name": "r²SCAN, with Bader's analysis of the density", "program": "our DFT code", "known_error": "In our tests on over 100 crystals, our DFT code's and VASP's mean charges of an element differed by 0.01 e in the median, and by about 0.3 e at most, in perchlorates, where our DFT code's match a calculation with all the electrons."}, "notes": ["A Bader charge is not an oxidation state: in a salt it's usually smaller, and in an alloy it also counts how the atoms share the space.", "Our own script averages the atoms' charges, and gives any maximum of the density on a bond between two like atoms of a non-metal or metalloid to those atoms.", "Electrons between the atoms, as in an electride, count as an atom's unless the density has a maximum there."], "values": {"mean_charges_e": {"Rh": 0.03, "Pd": -0.06}, "mean_basin_volumes_Å3": {"Rh": 14.0, "Pd": 14.3}}, "structure": {"cell": {"a": 2.712, "c": 6.644}, "sites": [["Rh", "2d", "1/3", "2/3", 0.3396], ["Pd", "1a", 0, 0, 0]], "relaxed_in": "r²SCAN", "starting_structure": "a calculated one from the Alexandria database"}, "ground_state": {"method": "r²SCAN", "program": "our DFT code", "energy_above_hull_meV_per_atom": 61, "magnetic_order": "none"}, "run_times": {"this_property": ["Our DFT code, r²SCAN single point with Bader charges (3 atoms, 4,608 k-points): 18 s on 4 vCPUs (Intel Xeon)."]}}